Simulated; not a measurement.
{"formula": "LiBeN", "space_group": "P2_1/c", "property": "point defect", "of": {"defect": "C on N's site"}, "method": {"name": "HSE06 supercell at one k-point, with the atoms held where r²SCAN left them after a search in PBEsol, and corrected for its size", "program": "VASP 6.6.1, with our DFT code for the band gap and the permittivities, and pydefect 0.10.1 for the correction"}, "notes": ["Charges from +1 to −1 were calculated, in a supercell of 96 atoms whose images lie 9.8 Å apart. There, at one mean-value k-point, away from Γ, VASP relaxed nine defect structures with PBEsol, and then, with r²SCAN, the best at each charge that the defect held. A relaxation stops, often at its first step in the second functional, once it is predicted to gain under 4 meV more in the first or 8 meV in the second, and that gain is counted. One that runs out of steps may have up to 50 meV left. The size correction (after Kumagai and Oba) uses a static permittivity of 7.2 to 10.4 by axis.", "Each charge's spin was chosen at a k-point that splits degenerate levels, and in PBEsol unless another came close there, so a higher one may be the true one. Only the nearest neighbours are listed, so longer bonds may be left out.", "The remaining notes are on the crystal's structure and ground state.", "The gap in r²SCAN is typically 20 to 30% too narrow, by our tests."], "caution": "Some of these results are doubtful; see the notes after them.", "values": {"host_band_gap_eV": 3.9, "stable_charges": [1, 0, -1], "transition_levels": [{"charges": "+1/0", "above_valence_band_eV": 0.64, "below_conduction_band_eV": 3.26}, {"charges": "0/-1", "above_valence_band_eV": 1.88, "below_conduction_band_eV": 2.02}]}, "structure": {"cell": {"a": 4.518, "b": 4.722, "c": 5.777, "beta": 125.09}, "sites": [["Li", "4e", 0.1763, 0.042, 0.4119], ["Be", "4e", 0.4189, 0.6073, 0.6071], ["N", "4e", 0.3482, 0.6958, 0.3001]], "relaxed_in": "r²SCAN", "starting_structure": "a measured one from the Crystallography Open Database"}, "ground_state": {"method": "r²SCAN", "program": "our DFT code", "energy_above_hull_meV_per_atom": 0, "magnetic_order": "none"}, "notes_on_the_results": {"notes": ["VASP then ran HSE06 on three of the defect's structures and on the perfect cell, with the atoms held. Those are the states that were stable in r²SCAN or might become so, and the hybrid hasn't tested any other charge. The valence-band top is the perfect cell's highest level, moved by r²SCAN's step from its k-point to the true top, and the gap of 3.9 eV is HSE06's by our DFT code.", "As the Fermi level rises through the gap, the defect's charge goes from +1 to 0, then −1. (+1/0) lies 0.64 eV above the valence-band top and 3.26 eV below the conduction-band bottom. (0/−1) lies 1.88 eV above the valence-band top and 2.02 eV below the conduction-band bottom.", "Counting from the valence-band top, the study from r²SCAN's energies, in the same gap, has (+1/0) at 0.81 eV; (0/−1) at 2.07 eV.", "At a charge of −1, it has 3 Be at 1.67 to 1.72 Å and 4 Li at 2.06 to 2.19 Å, where N had 3 Be at 1.62 to 1.67 Å and 4 Li at 2.07 to 2.21 Å. At a charge of 0, with one unpaired electron and 54% of the atoms' spin on one C, it has 3 Be at 1.68 to 1.77 Å and 4 Li at 2.10 to 2.23 Å, where N had 3 Be at 1.62 to 1.67 Å and 4 Li at 2.07 to 2.21 Å. At a charge of +1, with two unpaired electrons and 55% of the atoms' spin on one C, it has 3 Be at 1.72 to 1.84 Å and 4 Li at 2.18 to 2.29 Å, where N had 3 Be at 1.62 to 1.67 Å and 4 Li at 2.07 to 2.21 Å.", "HSE06 often makes so wide a gap too narrow, by a few tenths of an eV or, in the widest, by over 2 eV, so levels may lie further from one edge or both than is given, and one just inside the true gap may be missed.", "The remaining notes are on the crystal's structure and ground state.", "Only estimates put some other structures of this formula higher, so one may still be lower. They rest partly on a stored DFT result in our DFT code's r²SCAN+rVV10, shifted by a fit to the scale of our DFT code's r²SCAN, and partly on structures that a learned potential relaxed, and DFT didn't."], "on_the_method": {"known_error": "Only two deep acceptors' levels were checked, which were 0.06 and 0.13 eV deeper than measured."}}, "run_times": {"this_property": ["Our DFT code, r²SCAN single point (12 atoms, 90 k-points): 7 s on 4 vCPUs (AMD EPYC).", "Our DFT code, HSE06 single point with band energies (12 atoms, 48 k-points, bands at 1 k-point): 16 s on 16 vCPUs (AMD EPYC).", "Our DFT code, r²SCAN single point with band energies (12 atoms, 180 k-points, bands at 4 k-points): 7 s on 4 vCPUs (AMD EPYC).", "Our DFT code, r²SCAN DFPT Γ-point phonons, permittivity and Born charges with their ground state (12 atoms, 90 k-points, further k-points of its own for the field's response): 19 s on 16 vCPUs (AMD EPYC).", "pydefect, finite-size charge corrections, 11 runs: 2 to 3 s each on 4 vCPUs (AMD EPYC), summing to 25 s.", "Its runs, timed or not, include those on the perfect crystal, and the semilocal search for the defect's structures."]}}